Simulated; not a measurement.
{"formula": "ZnS2", "space_group": "Pa-3", "property": "infrared spectrum", "method": {"name": "r²SCAN, from the harmonic vibrations at Γ and the Born charges", "program": "dft", "known_error": "In our tests of r²SCAN on 200 measured infrared and Raman lines of 41 crystals, half of the frequencies were within 1.6% and nine in ten within 7%, soft ones worst, but no intensity was compared with a measurement."}, "notes": ["By symmetry, the optical modes are Ag + Eg + 3Tg, seen in Raman spectra alone; 5Tu, seen in infrared spectra alone; and 2Au + 2Eu, seen in neither.", "Only a few kinds of bond are examined in naming a mode's motion, so it may also stretch others.", "The lines are at their harmonic, transverse frequencies. Stability away from Γ wasn't calculated. Intensities are areas, averaged over directions and for a mole of the formula as it's written. A relative one has the largest as 100, and is null where symmetry forbids the line. Only the main shares of the kinetic energy are given.", "The remaining notes are on the crystal's structure and ground state.", "The gap in r²SCAN is typically 20 to 30% too narrow, by our tests."], "values": {"infrared_active_lines": 5, "strongest_line_cm-1": 159, "its_intensity_km_per_mol": 614, "total_intensity_km_per_mol": 703, "highest_polar_longitudinal_frequency_cm-1": 266, "lines": [{"frequency_cm-1": 77, "symmetry": "Tu", "relative_intensity": 0, "raman_active": false, "kinetic_energy": "Zn 94%"}, {"frequency_cm-1": 86, "symmetry": "Eu", "relative_intensity": null, "raman_active": false, "kinetic_energy": "Zn 90%"}, {"frequency_cm-1": 104, "symmetry": "Au", "relative_intensity": null, "raman_active": false, "kinetic_energy": "Zn 86%"}, {"frequency_cm-1": 115, "symmetry": "Tu", "relative_intensity": 5, "raman_active": false, "kinetic_energy": "Zn 85%, S 15%"}, {"frequency_cm-1": 159, "symmetry": "Tu", "relative_intensity": 100, "raman_active": false, "kinetic_energy": "Zn 54%, S 46%", "motion": "stretches Zn–S"}, {"frequency_cm-1": 197, "symmetry": "Au", "relative_intensity": null, "raman_active": false, "kinetic_energy": "S 86%", "motion": "shifts S₂ groups"}, {"frequency_cm-1": 206, "symmetry": "Tu", "relative_intensity": 3, "raman_active": false, "kinetic_energy": "S 87%", "motion": "shifts S₂ groups"}, {"frequency_cm-1": 219, "symmetry": "Eu", "relative_intensity": null, "raman_active": false, "kinetic_energy": "S 90%", "motion": "shifts S₂ groups"}, {"frequency_cm-1": 236, "symmetry": "Tg", "relative_intensity": null, "raman_active": true, "kinetic_energy": "S 100%", "motion": "turns S₂ groups"}, {"frequency_cm-1": 258, "symmetry": "Tu", "relative_intensity": 6, "raman_active": false, "kinetic_energy": "S 96%", "motion": "shifts S₂ groups"}, {"frequency_cm-1": 266, "symmetry": "Eg", "relative_intensity": null, "raman_active": true, "kinetic_energy": "S 100%", "motion": "turns S₂ groups"}, {"frequency_cm-1": 271, "symmetry": "Tg", "relative_intensity": null, "raman_active": true, "kinetic_energy": "S 100%", "motion": "turns S₂ groups"}, {"frequency_cm-1": 502, "symmetry": "Ag", "relative_intensity": null, "raman_active": true, "kinetic_energy": "S 100%", "motion": "stretches S–S"}, {"frequency_cm-1": 502, "symmetry": "Tg", "relative_intensity": null, "raman_active": true, "kinetic_energy": "S 100%", "motion": "stretches S–S"}]}, "structure": {"cell": {"a": 5.949}, "sites": [["Zn", "4a", 0, 0, 0], ["S", "8c", 0.3994, 0.3994, 0.3994]], "relaxed_in": "r²SCAN", "starting_structure": "a calculated one from the Materials Project"}, "ground_state": {"method": "r²SCAN", "program": "dft", "energy_above_hull_meV_per_atom": 145, "magnetic_order": "none"}, "notes_on_the_results": {"notes": ["The Born charges, as means over directions and each element's atoms, are 2.72 for Zn and −1.36 for S. A line's dipole needn't follow from the mean Born charges, since their principal values run from −1.65 to −0.79 for S. A flat surface's strongest phonon polariton, at which the permittivity is −1, lies at 222 cm⁻¹."]}, "run_times": {"this_property": ["r²SCAN DFPT Γ-point phonons, permittivity and Born charges with their ground state (12 atoms, 5×5×5 k-mesh, further k-points of its own for the field's response): 28 s on 16 vCPUs (AMD EPYC)."]}}